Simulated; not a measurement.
{"formula": "Sr2Ca7", "space_group": "P-31m", "property": "electric field gradients and quadrupole couplings", "method": {"name": "r²SCAN", "program": "dft", "known_error": "In our tests on 74 crystals, 83 quadrupole couplings of various elements lay typically 10% from the measured ones, and within 25% four times in five, though small ones can be far off."}, "notes": ["The gradients are for atoms at rest. Vzz is the tensor's principal value of largest size. A coupling is the size of eQVzz/h, for the isotope's tabulated quadrupole moment Q (Stone, IAEA, INDC(NDS)-0833, 2021). A site's number counts its element's sites in the structure's order."], "caution": "Some of these results are doubtful; see the notes after them.", "structure": {"cell": {"a": 6.972, "c": 9.825}, "sites": [["Sr", "2c", "1/3", "2/3", 0], ["Ca", "1a", 0, 0, 0], ["Ca", "6k", 0.3293, 0, 0.3383]], "relaxed_in": "r²SCAN", "starting_structure": "a calculated one from the Alexandria database"}, "values": {"sites": {"Sr": {"Vzz_1e21_V_per_m2": -0.99, "asymmetry": 0.0, "isotope": "87Sr", "quadrupole_coupling_size_MHz": 7.32, "highest_NQR_line_MHz": 1.22}, "Ca1": {"Vzz_1e21_V_per_m2": -0.31, "asymmetry": 0.0, "Vzz_axis": "along c", "isotope": "43Ca", "quadrupole_coupling_size_MHz": 0.307, "highest_NQR_line_MHz": 0.066}, "Ca2": {"Vzz_1e21_V_per_m2": 0.15, "asymmetry": 0.05, "Vzz_axis": "at 31° to its shortest bond (to Ca)", "isotope": "43Ca", "quadrupole_coupling_size_MHz": 0.143, "highest_NQR_line_MHz": 0.031}}}, "ground_state": {"method": "r²SCAN", "program": "dft", "energy_above_hull_meV_per_atom": 23, "magnetic_order": "none"}, "notes_on_the_results": {"notes": ["At Sr, a coarser mesh of k-points may change the gradient by up to a quarter, or by 0.04 × 10²¹ V/m² where it is small."]}, "run_times": {"this_property": ["r²SCAN single point with electric field gradients, 2 runs (9 atoms): 8 s (567 k-points) and 13 s (1,029 k-points) on 16 vCPUs (AMD EPYC)."]}}